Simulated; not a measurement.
{"material": "amorphous SiO₂/largely crystalline HfO₂ with an oxide layer of 50% Ga and 50% Sn", "family": "dipole layers between amorphous silica and largely crystalline hafnia", "design": {"dopant": "Sn", "codopant": "Ga", "share": 50}, "added_cations_1e14_per_cm2": {"Ga": 3.63, "Sn": 3.63}, "method": "Learned potentials made this structure. NEP89 quenched the two films, and PET-MAD relaxed them, and then, with every mass set to 25 u, melted the middle of the stack at 5000 K, held it at 3200 K for 4.5 ps, cooled it to 1400 K in 9 ps and then to 100 K, and relaxed it. r²SCAN at 500 eV (PAW, Γ point, dipole correction) then relaxed it for up to 12 steps, towards 0.12 eV/Å. Atoms tagged 0 stayed where the potentials put them, and those tagged 2 moved as one body. The undoped stacks' and crystalline oxides' values were calculated beforehand in the DFT code, with the same PAW files. A threshold shift is the vacuum step of a blank, which is the same stack with a layer of HfO₂, less this stack's.", "check_against_measurements": "This method missed its check: for six elements, differences between mean shifts were 0.32 V off, where 0.25 was allowed and predicting no change gives 0.44. That supports a large change's direction, and not its size. The other quantities are unchecked. No measured shift was compared for Ga. No measured shift was compared for Sn.", "limits": "There is no silicon channel, gate metal or fixed charge, and the layer was put at the interface by hand. The potentials have no explicit long-range electrostatics. PET-MAD's energies favour large dipoles more than r²SCAN's do, so it probably exaggerates differences between layers. The slab's free faces can set its gap. The melt's height is fixed by an assumed volume for each oxide, which the added thickness mostly repeats.", "note": "This is one small glass. Its step scatters from glass to glass by 0.6 to 1.2 V, depending on the layer, so only the mean of many is a prediction. A state's shares are as the DFT code divides it among the atoms, and another division would give other shares.", "zero_of_the_shifts": "The blank only adds HfO₂ to HfO₂, which should shift nothing, yet its vacuum step lies 0.26 ± 0.05 V from that of the stack with no layer, for an unknown cause. So the zero of these shifts is unsure by about that much, and those from the blank were mostly more negative than the measured ones.", "threshold_shift_of_all_cells_V": {"mean": 0.035, "standard_error": 0.071, "cells": 122, "mean_from_the_stack_with_no_layer": 0.296}, "r2SCAN": {"vacuum_step_hafnia_less_silica_eV": -1.628, "slab_gap_eV": 1.606, "highest_filled_state_shares": {"O": 0.95, "Si": 0.0, "Hf": 0.05, "Sn": 0.0, "Ga": 0.0}, "lowest_empty_state_shares": {"O": 0.55, "Si": 0.05, "Hf": 0.01, "Sn": 0.38, "Ga": 0.0}, "threshold_shift_V": -0.196, "largest_force_left_eV_per_angstrom": 1.012, "dopants": {"Ga": {"effective_coordination_number": 4.23, "oxygen_bond_angstrom": 1.884, "share_of_its_oxygens_on_Si": 0.5, "share_of_its_oxygens_on_Hf": 0.57}, "Sn": {"effective_coordination_number": 5.01, "oxygen_bond_angstrom": 2.039, "share_of_its_oxygens_on_Si": 0.47, "share_of_its_oxygens_on_Hf": 0.58}}, "Si_O_Si_bridges": 39, "oxygens_on_one_Si": 18, "O_O_bonds": 0}, "structure_from_the_learned_potentials": {"cell_angstrom": [10.5, 10.5, 29.0], "elements": "O Si O O O O O O Si Si O O O Si O O O Si O O Si O O O Si Si O Si Si Si Si O O O O O O Si Si O Si O Si O O O O O Si Si O O O Si O O O Si O O Si O Si O O Si Si O O O O O Hf O O O Hf O O O O O O O O O Hf O Hf O O O O O O O Hf O O O O O Hf O Hf O O O Hf O Hf Hf Hf O O O Hf O Hf Hf O O O Hf Hf O Hf O Hf O O Hf O O O Hf O Hf Hf Hf O Hf O O Sn Ga Ga Sn O O Ga Sn O O O Ga O O O O O O O O O Sn", "tags": "1100001100011111010100011011000110001000100101011100010010010101011010002121112222112222121221221112211112122222121211112112212221221111121221111111111111111111111111", "positions_angstrom": [[0.054, 1.638, 12.695], [0.664, 1.366, 9.37], [7.84, 9.416, 5.736], [8.157, 5.403, 7.525], [1.144, 0.239, 5.983], [3.814, 4.537, 5.723], [7.354, 9.007, 10.259], [6.582, 0.904, 9.83], [5.002, 1.686, 6.258], [2.759, 5.348, 6.686], [5.724, 2.92, 5.512], [5.078, 3.004, 10.167], [4.845, 9.315, 10.248], [4.524, 8.464, 11.598], [5.273, 5.743, 10.06], [2.24, 5.376, 16.07], [7.448, 3.324, 9.034], [10.409, 4.211, 10.809], [1.737, 1.59, 8.105], [3.102, 7.699, 11.62], [8.158, 5.497, 5.898], [0.932, 2.723, 5.785], [3.029, 6.828, 6.104], [9.527, 5.053, 9.713], [8.509, 9.083, 11.397], [9.995, 9.21, 8.788], [9.798, 8.805, 10.382], [3.505, 4.943, 15.029], [6.322, 9.556, 6.302], [4.019, 7.942, 6.72], [8.679, 4.283, 8.576], [5.716, 7.443, 12.065], [8.243, 7.888, 12.486], [1.177, 5.092, 6.585], [6.14, 9.698, 7.92], [0.122, 8.522, 5.74], [2.677, 1.605, 12.792], [4.744, 5.787, 8.582], [5.435, 4.437, 5.967], [9.903, 0.354, 8.838], [6.908, 7.216, 13.152], [5.652, 0.36, 5.642], [0.051, 3.935, 6.362], [0.962, 6.816, 13.324], [9.838, 3.474, 7.757], [1.026, 4.145, 13.898], [8.956, 8.503, 7.776], [1.429, 0.635, 10.605], [1.358, 0.827, 12.24], [6.137, 2.328, 9.198], [4.578, 7.365, 8.156], [5.369, 8.294, 5.888], [9.338, 4.465, 5.409], [8.064, 0.806, 13.67], [8.583, 6.984, 5.498], [2.973, 9.179, 6.629], [0.237, 2.793, 10.046], [1.333, 9.26, 6.586], [5.412, 1.902, 7.803], [3.14, 5.435, 13.491], [9.041, 8.372, 6.154], [6.365, 8.014, 14.517], [1.845, 1.586, 6.485], [6.552, 0.442, 14.115], [5.596, 4.886, 7.529], [1.557, 5.368, 12.948], [6.207, 9.857, 9.539], [3.397, 1.702, 6.075], [8.403, 10.472, 12.265], [3.217, 5.222, 8.268], [0.969, 8.95, 8.143], [6.674, 5.241, 5.268], [6.469, 7.732, 23.306], [1.126, 3.625, 17.694], [10.426, 5.993, 23.679], [9.329, 5.964, 20.078], [10.479, 0.598, 16.207], [9.155, 2.56, 20.034], [2.367, 9.49, 23.726], [5.172, 9.481, 23.675], [2.686, 4.234, 21.902], [10.466, 4.245, 21.716], [3.756, 0.626, 18.074], [9.41, 4.175, 12.047], [2.368, 5.984, 23.72], [7.942, 0.735, 21.915], [6.468, 0.732, 23.302], [7.614, 9.486, 23.732], [7.873, 2.786, 18.152], [10.473, 0.736, 21.719], [1.652, 8.615, 18.448], [10.418, 2.497, 23.67], [2.692, 0.734, 21.911], [6.438, 7.167, 18.269], [5.223, 7.726, 21.717], [7.944, 7.739, 21.921], [2.87, 9.346, 16.949], [4.35, 5.957, 20.107], [3.841, 9.422, 20.141], [5.215, 4.231, 21.709], [2.362, 2.488, 23.721], [9.521, 3.989, 15.257], [5.138, 0.522, 19.562], [9.706, 9.546, 20.038], [2.556, 2.306, 18.457], [10.474, 7.75, 21.726], [6.272, 2.175, 19.184], [7.938, 4.24, 21.909], [3.806, 5.983, 22.192], [7.609, 2.486, 23.721], [9.056, 5.989, 22.205], [1.218, 4.238, 23.299], [0.133, 4.271, 19.487], [5.221, 0.728, 21.714], [7.116, 5.66, 13.53], [5.171, 5.977, 23.671], [5.036, 7.882, 19.56], [9.141, 1.172, 17.803], [0.193, 7.786, 19.408], [7.595, 4.311, 15.014], [5.167, 2.484, 23.668], [9.242, 4.352, 18.003], [1.13, 2.087, 15.51], [1.224, 7.739, 23.309], [1.219, 0.738, 23.304], [3.828, 7.32, 17.786], [3.808, 9.485, 22.198], [7.614, 5.982, 23.73], [9.052, 2.49, 22.196], [5.165, 9.123, 16.599], [10.424, 9.497, 23.69], [3.802, 2.485, 22.191], [3.922, 2.414, 20.096], [8.072, 2.475, 13.669], [6.296, 9.486, 19.513], [5.055, 9.84, 14.664], [4.876, 5.588, 15.564], [6.464, 4.233, 23.297], [10.318, 0.907, 19.529], [9.06, 9.489, 22.21], [2.693, 7.737, 21.914], [5.136, 4.101, 19.6], [3.302, 8.312, 15.07], [6.914, 4.614, 18.951], [5.158, 4.432, 11.586], [2.751, 5.784, 17.909], [0.815, 3.988, 15.865], [8.157, 6.087, 18.22], [7.013, 3.092, 16.439], [1.146, 9.599, 15.98], [2.789, 1.87, 14.562], [2.263, 8.317, 13.357], [9.094, 0.378, 14.849], [4.294, 9.499, 12.849], [1.234, 2.515, 19.955], [9.887, 3.132, 13.432], [1.36, 5.904, 19.155], [7.473, 5.938, 16.268], [3.582, 0.458, 15.424], [1.173, 0.79, 18.056], [1.198, 9.871, 12.947], [3.694, 4.151, 18.194], [3.66, 3.355, 15.114], [9.476, 7.512, 17.928], [1.306, 4.902, 11.391], [5.734, 7.194, 16.337]]}, "structure_after_r2SCAN": {"cell_angstrom": [10.5, 10.5, 29.0], "elements": "O Si O O O O O O Si Si O O O Si O O O Si O O Si O O O Si Si O Si Si Si Si O O O O O O Si Si O Si O Si O O O O O Si Si O O O Si O O O Si O O Si O Si O O Si Si O O O O O Hf O O O Hf O O O O O O O O O Hf O Hf O O O O O O O Hf O O O O O Hf O Hf O O O Hf O Hf Hf Hf O O O Hf O Hf Hf O O O Hf Hf O Hf O Hf O O Hf O O O Hf O Hf Hf Hf O Hf O O Sn Ga Ga Sn O O Ga Sn O O O Ga O O O O O O O O O Sn", "tags": "1100001100011111010100011011000110001000100101011100010010010101011010002121112222112222121221221112211112122222121211112112212221221111121221111111111111111111111111", "positions_angstrom": [[0.287, 1.06, 12.459], [0.719, 1.242, 9.329], [7.84, 9.416, 5.736], [8.157, 5.403, 7.525], [1.144, 0.239, 5.983], [3.814, 4.537, 5.723], [7.402, 8.844, 10.113], [6.525, 0.84, 9.877], [5.002, 1.686, 6.258], [2.759, 5.348, 6.686], [5.724, 2.92, 5.512], [5.185, 2.976, 10.364], [4.905, 9.139, 10.228], [4.621, 8.23, 11.536], [5.298, 5.714, 10.049], [2.829, 4.504, 15.652], [7.448, 3.324, 9.034], [10.526, 4.073, 10.745], [1.737, 1.59, 8.105], [3.26, 7.392, 11.664], [8.158, 5.497, 5.898], [0.932, 2.723, 5.785], [3.029, 6.828, 6.104], [9.53, 4.942, 9.79], [8.584, 8.686, 11.204], [9.995, 9.21, 8.788], [9.906, 8.585, 10.286], [4.063, 4.112, 14.633], [6.322, 9.556, 6.302], [4.019, 7.942, 6.72], [8.679, 4.283, 8.576], [5.803, 7.105, 11.898], [8.397, 7.311, 12.104], [1.177, 5.092, 6.585], [6.14, 9.698, 7.92], [0.122, 8.522, 5.74], [2.969, 0.976, 12.418], [4.744, 5.787, 8.582], [5.435, 4.437, 5.967], [9.903, 0.354, 8.838], [7.074, 6.705, 12.797], [5.652, 0.36, 5.642], [0.051, 3.935, 6.362], [1.497, 6.144, 13.453], [9.838, 3.474, 7.757], [1.624, 3.471, 13.534], [8.956, 8.503, 7.776], [1.541, 0.284, 10.346], [1.59, 0.263, 11.967], [6.168, 2.286, 9.218], [4.578, 7.365, 8.156], [5.369, 8.294, 5.888], [9.338, 4.465, 5.409], [8.325, 0.325, 13.524], [8.583, 6.984, 5.498], [2.973, 9.179, 6.629], [0.275, 2.613, 10.082], [1.333, 9.26, 6.586], [5.412, 1.902, 7.803], [3.745, 4.7, 12.965], [9.041, 8.372, 6.154], [6.789, 7.343, 14.271], [1.845, 1.586, 6.485], [6.893, -0.04, 14.145], [5.596, 4.886, 7.529], [1.981, 4.829, 12.696], [6.228, 9.772, 9.519], [3.397, 1.702, 6.075], [8.514, 9.965, 12.162], [3.217, 5.222, 8.268], [0.969, 8.95, 8.143], [6.674, 5.241, 5.268], [6.963, 6.755, 22.806], [1.668, 2.772, 17.261], [10.919, 5.016, 23.18], [9.818, 5.016, 19.566], [11.054, -0.216, 15.701], [9.661, 1.585, 19.515], [2.861, 8.512, 23.227], [5.666, 8.504, 23.176], [3.18, 3.257, 21.403], [10.96, 3.268, 21.217], [4.253, -0.278, 17.724], [9.726, 4.015, 12.138], [2.862, 5.007, 23.221], [8.436, -0.242, 21.416], [6.962, -0.244, 22.803], [8.108, 8.509, 23.233], [8.42, 1.855, 17.679], [10.966, -0.241, 21.22], [2.104, 7.686, 18.032], [10.912, 1.52, 23.171], [3.186, -0.243, 21.412], [6.996, 6.26, 17.83], [5.716, 6.749, 21.218], [8.438, 6.762, 21.422], [3.32, 8.538, 16.734], [4.815, 4.979, 19.574], [4.35, 8.441, 19.599], [5.709, 3.254, 21.21], [2.856, 1.512, 23.222], [9.983, 3.351, 14.838], [5.698, -0.427, 19.122], [10.2, 8.584, 19.506], [3.089, 1.386, 17.997], [10.968, 6.773, 21.227], [6.793, 1.22, 18.633], [8.432, 3.263, 21.41], [4.3, 5.006, 21.693], [8.103, 1.509, 23.222], [9.55, 5.012, 21.706], [1.712, 3.261, 22.8], [0.63, 3.326, 19.035], [5.715, -0.249, 21.215], [6.962, 5.001, 12.795], [5.665, 5.0, 23.172], [5.593, 6.937, 19.141], [9.741, 0.286, 17.284], [0.634, 6.802, 18.972], [7.983, 3.552, 14.547], [5.661, 1.507, 23.169], [9.767, 3.416, 17.514], [1.596, 1.332, 15.092], [1.718, 6.762, 22.81], [1.712, -0.239, 22.805], [4.349, 6.377, 17.358], [4.301, 8.508, 21.699], [8.108, 5.005, 23.231], [9.546, 1.512, 21.697], [5.624, 8.356, 16.487], [10.918, 8.52, 23.191], [4.296, 1.508, 21.692], [4.449, 1.482, 19.603], [8.354, 1.952, 13.271], [6.845, 8.528, 19.174], [5.488, 9.218, 14.595], [5.446, 4.782, 15.071], [6.958, 3.256, 22.798], [10.849, -0.07, 19.029], [9.554, 8.512, 21.711], [3.186, 6.76, 21.415], [5.668, 3.143, 19.117], [3.916, 7.566, 14.864], [7.432, 3.677, 18.433], [5.358, 4.53, 11.551], [3.318, 4.832, 17.587], [1.267, 3.226, 15.49], [8.67, 5.146, 17.678], [7.607, 2.312, 15.935], [1.659, 8.641, 15.366], [3.263, 1.109, 14.164], [2.445, 7.894, 13.5], [9.441, -0.113, 14.596], [4.632, 9.214, 12.813], [1.738, 1.521, 19.446], [10.301, 2.599, 13.13], [1.88, 4.963, 18.762], [7.941, 5.203, 15.715], [3.943, -0.216, 15.232], [1.743, -0.216, 17.494], [1.416, 9.324, 12.694], [4.252, 3.181, 17.67], [4.325, 2.56, 14.455], [10.042, 6.512, 17.4], [1.529, 4.682, 11.14], [6.117, 6.414, 16.002]]}, "run_times": ["melt and quench of 2 cells with the learned potential PET-MAD, 64 runs (166 atoms): 2,485 to 5,979 s each on 4 vCPUs (AMD EPYC, Intel Xeon).", "r²SCAN relaxation, 128 runs (166 atoms): 150 to 1,558 s each on 16 vCPUs (AMD EPYC, Intel Xeon).", "HSE06 single point, 4 runs (166 atoms): 434 to 637 s each on 16 vCPUs (AMD EPYC)."]}